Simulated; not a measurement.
{"molecule": "HiPr-fmd", "what": "The cross section and rate for the ionisation of N,N'-diisopropylformamidine by electrons, with its polarisability, in the gas", "formula": "C7H16N2", "smiles": "CC(C)N=CNC(C)C", "about": "Each species is calculated as one molecule in vacuum, in its lowest form found. Molecules are chosen to fill series, and some have never been made.", "method": {"structure": "The lowest form found of the neutral, a singlet, from starts that the learned potential OrbMol-v2 proposed. It was relaxed in ωB97X-D3(BJ), in PySCF.", "cross_section": "The binary-encounter-Bethe (BEB) model of Kim and Rudd (Phys. Rev. A 50, 3954), a formula with no fitted constant, on the binding and kinetic energies of Hartree–Fock orbitals from PySCF 2.15.1. Those are in def2-TZVP. The level with the largest share (99%) of the orbital that ωB97X-D3(BJ)'s ion lacks is moved to ωB97M-V's vertical ionisation energy, as is any that lies above that, and the others keep Hartree–Fock's energies, which are often too deep. The rates depend strongly on those levels, so they're rougher than the peak. It's the total over all the ions that a collision gives, but leaves out excitation followed by autoionisation. Orbitals of like energies are listed together.", "on_G₀W₀'s_levels": "The same sum, on ωB97X-D3(BJ)'s orbitals in that basis, with their binding energies from PySCF's G₀W₀ (density-fitted, by analytic continuation), and with no level moved. Each estimates a band of the photoelectron spectrum, without spin–orbit coupling, though beyond about 20 eV a real band often breaks up into satellites. Levels that DFT puts deeper than 40 eV only keep DFT's energies, and are marked so. A level's make-up is Löwdin's, in the free atoms' orbitals.", "dipole_and_polarisability": "ωB97M-V without its VV10 term, in PySCF, with all electrons in x2c-TZVPPall and diffuse functions. The polarisability is the electronic part alone, from the dipole in small static fields."}, "checks_against_measurements": ["On 13 measured peak cross sections of main-group molecules (etchants, CO2 and halides of Si, Ga, Ge and Sn), BEB on Hartree–Fock's levels is off by a mean of 1.54 Å² (20.6%), and it misses the limits that were set beforehand (20% in values, 50% in their differences, and 85% of those with the right sign). Its mean signed error is -9.8%, and its largest is 3.71 Å². Its differences between related molecules are 38% off, and 10 of the 11 that are clearly not zero have the right sign. On those 13, BEB on G₀W₀'s levels is off by 22.7%, and misses the limits too. On 7 more (alcohols, oxides of nitrogen and C2H2), which are too few to judge, the two are off by 12.5% and 20.6%, or 16.1% and 19.5% with a rough value for SiMe4.", "The rates, and the cross sections away from the peak, aren't checked.", "On 240 measured photoelectron bands up to 20 eV, of 50 small closed-shell molecules with no metal (matched in order), G₀W₀ is off by a mean of 0.24 eV (1.6%) and at most 1.0 eV, which passes the limit of 3% that was set beforehand. On 58 measured first bands of closed shells, many with heavy atoms, G₀W₀ is off by a mean of 0.15 eV (1.3%) and at most 0.5 eV, which passes the limit of 3% that was set beforehand. Radicals' aren't checked.", "On 16 measured polarisabilities (of hydrides, halides, three metallocenes and OsO4), ωB97M-V is off by a mean of 0.31 Å³ (3.6%), which passes the limit of 6% that was set beforehand, as do its trends. Its mean signed error is -2.2%, and its largest is 0.93 Å³. Its differences between related molecules are 11% off, and 23 of the 23 that are clearly not zero have the right sign."], "vertical_ionisation_energy_eV": {"ωB97M-V": 8.18, "PBE0-D3(BJ)": 8.01, "r²SCAN-D4": 7.9, "B2GP-PLYP-D3(BJ)": 8.24, "CCSD(T)": 8.28}, "Hartree–Fock_orbitals_[binding_eV,kinetic_eV,electrons]": [[9.1, 45.4, 2, "moved to the ionisation energy"], [10.6, 43.8, 2], [12.2, 36.4, 2], [12.7, 34.3, 2], [13.1, 32.2, 4], [13.8, 33.2, 4], [14.2, 27.7, 2], [14.2, 33.5, 2], [14.6, 27.0, 2], [15.2, 29.4, 2], [15.8, 28.5, 4], [16.5, 30.3, 4], [18.0, 32.0, 2], [18.8, 35.9, 2], [20.3, 35.8, 2], [21.9, 36.5, 2], [22.8, 40.6, 2], [25.1, 35.0, 4], [27.5, 40.7, 2], [28.5, 37.9, 2], [32.1, 49.1, 2], [34.5, 49.1, 2], [305.7, 435.9, 14], [422.9, 601.8, 4]], "BEB_cross_section_Å²": {"10 eV": 0.313, "12 eV": 0.781, "15 eV": 2.39, "20 eV": 6.98, "30 eV": 14.2, "50 eV": 20.5, "70 eV": 22.0, "100 eV": 21.6, "200 eV": 17.3, "500 eV": 10.2, "1000 eV": 6.19}, "its_peak": {"eV": 77, "Å²": 22.1}, "BEB_rate_coefficient_for_Maxwellian_electrons_m³_per_s": {"kT = 2 eV": {"value": 5.1e-16, "with_the_methods'_highest_and_lowest_ionisation_energies": [4.9e-16, 5.8e-16]}, "kT = 3 eV": {"value": 3.9e-15, "with_the_methods'_highest_and_lowest_ionisation_energies": [3.8e-15, 4.1e-15]}, "kT = 5 eV": {"value": 2.6e-14, "with_the_methods'_highest_and_lowest_ionisation_energies": [2.5e-14, 2.6e-14]}, "kT = 10 eV": {"value": 1.4e-13, "with_the_methods'_highest_and_lowest_ionisation_energies": [1.4e-13, 1.4e-13]}}, "on_G₀W₀'s_levels": {"G₀W₀_levels_[binding_eV,kinetic_eV,electrons,make-up]": [[8.4, 47.8, 2, "80% N 2p"], [9.3, 45.3, 2, "64% N 2p"], [11.4, 36.7, 2, "67% C 2p"], [11.9, 34.8, 2, "57% C 2p, 34% H 1s"], [12.3, 32.9, 4, "62% C 2p, 32% H 1s"], [12.9, 34.1, 4, "49% C 2p, 32% H 1s"], [13.3, 34.6, 2, "53% C 2p, 28% H 1s"], [13.4, 28.4, 2, "58% C 2p, 37% H 1s"], [13.9, 27.6, 2, "58% C 2p, 37% H 1s"], [14.1, 30.3, 2, "67% C 2p, 23% H 1s"], [14.7, 29.2, 4, "62% C 2p, 22% H 1s"], [15.4, 30.9, 4, "56% C 2p, 25% H 1s"], [16.5, 31.7, 2, "55% C 2p, 20% N 2p"], [17.1, 36.5, 2, "42% C 2p, 24% N 2p"], [18.3, 36.6, 2, "36% C 2p, 28% H 1s"], [19.7, 37.4, 2, "30% N 2p, 25% H 1s"], [20.4, 41.2, 2, "29% C 2s, 23% N 2p"], [22.3, 35.8, 4, "48% C 2s, 32% H 1s"], [24.0, 42.0, 2, "43% C 2s, 21% H 1s"], [24.8, 39.0, 2, "56% C 2s, 20% H 1s"], [27.3, 49.5, 2, "38% N 2s, 25% C 2s"], [29.3, 49.7, 2, "44% N 2s, 29% C 2s"], [279.7, 435.5, 14, "99% C 1s", "DFT's"], [391.7, 601.3, 4, "100% N 1s", "DFT's"]], "BEB_cross_section_Å²": {"10 eV": 0.327, "12 eV": 0.951, "15 eV": 3.3, "20 eV": 8.75, "30 eV": 16.8, "50 eV": 23.5, "70 eV": 24.9, "100 eV": 24.2, "200 eV": 19.2, "500 eV": 11.2, "1000 eV": 6.78}, "its_peak": {"eV": 74, "Å²": 24.9}, "BEB_rate_coefficient_for_Maxwellian_electrons_m³_per_s": {"kT = 2 eV": 6.3e-16, "kT = 3 eV": 4.9e-15, "kT = 5 eV": 3.2e-14, "kT = 10 eV": 1.7e-13}, "agreement": "Its first level, at 8.44 eV, is 3% above ωB97M-V's vertical ionisation energy. Its peak is 13% above that on Hartree–Fock's levels, and its rate at kT = 3 eV is 26% above theirs."}, "in_ωB97M-V": {"dipole_moment_D": 2.1, "mean_polarisability_Å³": 16.4}, "atoms_in_ωB97X-D3(BJ)_Å": "C 0.000 0.000 0.000; C -0.742 -1.322 0.200; C -0.289 -2.030 1.477; N -2.175 -1.063 0.278; C -2.913 -1.575 -0.618; N -4.263 -1.366 -0.697; C -5.002 -0.678 0.357; C -6.349 -0.225 -0.198; C -5.153 -1.550 1.606; H -0.219 0.685 0.835; H 1.090 -0.160 -0.046; H -0.320 0.490 -0.933; H -0.513 -1.983 -0.665; H -0.815 -2.989 1.599; H 0.795 -2.227 1.458; H -0.515 -1.404 2.355; H -2.519 -2.214 -1.432; H -4.783 -1.976 -1.305; H -4.400 0.205 0.622; H -6.959 -1.093 -0.506; H -6.217 0.432 -1.071; H -6.919 0.323 0.568; H -5.654 -0.992 2.414; H -5.755 -2.447 1.384; H -4.164 -1.867 1.968", "run_times": ["ωB97X-D3(BJ) relaxations of a neutral species, with its vibrations, and its single points in four functionals and with spin–orbit coupling, and its ions at that structure, its Hartree–Fock orbitals and its dipole in small fields, in PySCF (25 atoms): 1,144 s on 8 vCPUs (AMD EPYC).", "ωB97X-D3(BJ) single points of a neutral and its cation, with the neutral's Hartree–Fock orbitals and G0W0 levels, in PySCF (25 atoms): 231 s on 8 vCPUs (AMD EPYC)."]}